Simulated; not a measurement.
{"formula": "Pa2SbN2", "space_group": "I4/mmm", "property": "relaxed structure and formation energy", "method": {"name": "r²SCAN", "program": "dft", "known_error": "On compounds of Pa to Cm in our tests, with or without rVV10, it missed over 50 measured formation enthalpies by 0.07 to 0.08 eV per atom and 147 volumes by 2.2% on average. Its competing phases and elements may have used any of our builds. Put on one zero, their energies agreed within 0.13 meV per atom in nine of ten, but about one magnetic run in fifty ended in another state."}, "notes": ["A learned potential took the relaxation's first steps, and DFT finished it. No distortion of lower symmetry was looked for, except any that an order of spins or orbitals brings, so the crystal may be unstable against one.", "The values with spin–orbit coupling rest on a further run, with no atom moved and the spins started along c. All the others leave it out. With Pa to Cm we haven't tested the coupling's effect on the formation energy against measurement, and it can differ much between functionals and between programs.", "The hull is built from a list of measured and predicted phases of these elements, in the same method. Most of those were relaxed by a learned potential and then loosely by DFT, which in a few left the potential's cell as it was.", "In our tests the cohesive energies of Th to Cm missed by up to 1 eV per atom.", "The states at the Fermi level are averaged over about 0.1 eV.", "Our list of phases has no other structure of this formula, so none was compared.", "Few compounds of Pa have been made, so a missing competing phase is likelier than usual.", "A partly filled 5f shell has several states in r²SCAN, and a calculation can end in one that is up to 0.1 eV per atom above the lowest, with another gap and another ranking of the magnetic orders. In our tests, r²SCAN's volumes for metals with moments on uranium, plutonium or americium ran from 6% too small to 15% too large.", "Protactinium has no stable isotope, so this crystal is radioactive.", "r²SCAN can give a metal moments that are too large, or that the real one lacks, and can choose the wrong order."], "caution": "Some of these results are doubtful; see the notes after them.", "values": {"formation_energy_eV_per_atom": -1.72, "energy_above_hull_meV_per_atom": 0, "cohesive_energy_eV_per_atom": 6.7, "band_gap_eV": 0.0, "states_at_fermi_level_per_eV_per_atom": 0.21, "unenhanced_sommerfeld_coefficient_mJ_per_K2_per_mol_of_atoms": 0.5, "density_g_per_cm3": 10.68, "volume_Å3_per_atom": 19.03, "magnetic_order": "ferromagnetic", "kind_of_order_is_decided_in_this_method": false, "net_moment_μB_per_formula_unit": 0.99, "formation_energy_with_spin_orbit_eV_per_atom": -1.75, "band_gap_with_spin_orbit_eV": 0.0, "states_at_fermi_level_with_spin_orbit_per_eV_per_atom": 0.22, "dimensions_of_bonding": 3, "is_polar": false, "nearest_neighbours_Å": {"Pa–N": 2.29, "Pa–Sb": 3.37}, "neighbours": {"Pa": "4 N at 2.29 Å, 4 Sb at 3.37 Å and 5 Pa (4 at 3.64 and 1 at 3.80 Å)", "Sb": "8 Pa at 3.37 Å", "N": "4 Pa at 2.29 Å"}, "shortest_distances_of_other_pairs_Å": {"Sb–Sb": 3.93}, "lowest_mixture_of_other_formulas": [{"formula": "Pa3SbN4", "space_group": "P4/mmm", "share_of_atoms": 0.8, "formation_energy_eV_per_atom": -1.867, "structure_is_from": "Alexandria"}, {"formula": "Pa5Sb4", "space_group": "P6_3/mcm", "share_of_atoms": 0.113, "formation_energy_eV_per_atom": -0.588, "structure_is_by_analogy": true}, {"formula": "Pa3Sb4", "space_group": "I-43d", "share_of_atoms": 0.087, "formation_energy_eV_per_atom": -0.662, "structure_is_from": "the Materials Project"}], "energy_above_that_mixture_meV_per_atom": -103}, "structure": {"cell": {"a": 3.933, "c": 12.301}, "sites": [["Pa", "4e", 0, 0, 0.3457], ["Sb", "2a", 0, 0, 0], ["N", "4d", 0, 0.5, 0.25]], "relaxed_in": "r²SCAN", "before_relaxation": {"source": "a calculated one from the Alexandria database", "space_group": "I4/mmm", "cell": {"a": 3.932, "c": 12.37}, "sites": [["Pa", "4e", 0, 0, 0.3452], ["Sb", "2a", 0, 0, 0], ["N", "4d", 0, 0.5, 0.25]]}}, "notes_on_the_results": {"notes": ["Through its 4 N, Pa shares edges with 4 Pa, and corners with 4 Pa (Pa–N–Pa 118°). That count leaves out Sb.", "The formation energy is relative to tetragonal Pa, rhombohedral Sb and N₂ molecules.", "The relaxed crystal is itself among the listed phases, one built by analogy with a form of U₂SbN₂.", "The moments on protactinium are the spins alone, without the orbital moment, which opposes the spin and is usually as large or larger. The real moments on protactinium, and their order, may be quite different, and in many such metals they vanish.", "The magnetic order is undecided, since the lowest states are too close to rank with confidence.", "It has no gap, as the valence and conduction bands overlap, by at least 0.51 eV. DFT can miss strong correlation in the 5f bands of protactinium, so the real states at the Fermi level may be quite different.", "With spin–orbit coupling it has no gap, as the valence and conduction bands, of both spins together, overlap by at least 0.45 eV. Without it there is none, as they overlap by at least 0.51 eV. The two overlaps come from different k-points, so a change in them needn't all be the coupling's."]}, "run_times": {"relaxation_and_ground_state": ["The learned potential PET-MAD, first guess at the structure, which DFT may not use (5 atoms): 15 s on 4 vCPUs (AMD EPYC).", "r²SCAN single point, 10 runs: from 5 s (5 atoms, 100 k-points, spin-polarised) to 32 s (5 atoms, 972 k-points, spin-polarised) on 4 vCPUs (Intel Xeon), summing to 2.9 min.", "r²SCAN single point, 4 runs (spin-polarised): from 11 s (10 atoms, 288 k-points, light settings) to 1.8 min (20 atoms, 144 k-points, light settings) on 16 vCPUs (Intel Xeon), summing to 2.6 min.", "r²SCAN relaxation (5 atoms, 400 k-points, spin-polarised, 6 steps): 26 s on 4 vCPUs (Intel Xeon).", "r²SCAN single point (5 atoms, 400 k-points, spin-polarised, light settings): 2.5 min on 4 vCPUs (Intel Xeon).", "r²SCAN single point with band energies, 2 runs (5 atoms, 972 k-points, spin-polarised): 13 s (bands at 210 k-points) and 24 s (bands at 625 k-points) on 16 vCPUs (Intel Xeon).", "r²SCAN single point with band energies, 2 runs (5 atoms, 972 k-points, spin-polarised): 16 s (bands at 7 k-points) and 19 s (bands at 9 k-points) on 4 vCPUs (Intel Xeon).", "r²SCAN single point with density of states (5 atoms, 243 k-points, 1,944-point k-mesh for the density of states, spin-polarised): 18 s on 4 vCPUs (Intel Xeon).", "r²SCAN+SOC single point with density of states (5 atoms, 243 k-points, 1,944-point k-mesh for the density of states): 15 s on 16 vCPUs (Intel Xeon).", "r²SCAN+SOC single point with band energies (5 atoms, 243 k-points, bands at 15 k-points): 27 s on 4 vCPUs (Intel Xeon).", "Together these used 85 vCPU-minutes."]}}